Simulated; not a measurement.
{"formula": "Ag2NiCr3Se8", "space_group": "R-3m", "property": "surface energy and work function", "of": {"face": "(1 0 -1 1)", "termination": "half a plane of Cr, with Ag at 0.77 Å beneath it as cut"}, "method": {"name": "r²SCAN on a slab", "program": "dft", "known_error": "In our r²SCAN tests on four faces of Fe and Ni, work functions were 0.25 to 1.0 eV too low, and Fe's mean surface energy matched measurement; other magnets' are untested."}, "notes": ["The slab was started in the crystal's magnetic order, and no other was tried at the face.", "The surface stress is rough: in our test on one face of a metal, it went from 0.8 to 1.9 N/m with the mesh and the thickness.", "The moments are sizes, for each element's outermost atoms, however deep those lie. Each is within a sphere whose radius is about 0.4 of its atom's shortest bond, so a change in that bond at the face changes the value by that alone.", "The cut leaves half of one plane on each side, and a face that ends in a whole plane can have very different values.", "The cut breaks 6.1 Cr–Se (2.51 to 2.53 Å) and 4.1 Ag–Se (2.56 Å) bonds per nm², for the two new faces together.", "The slab is bare and stoichiometric. A learned potential (PET-OMat) chose its cut and starting positions, from which r²SCAN relaxed it. A reconstruction may have been missed, and no other thickness was tried.", "The remaining notes are on the crystal's structure and ground state.", "Without a U, r²SCAN can turn an insulating sulfide or selenide with moments into a metal, as r²SCAN did GaV₄S₈ in our tests, though most such metals had no gap in HSE06 either.", "r²SCAN can give a metal moments that are too large, or that the real one lacks, and can choose the wrong order."], "caution": "Some of these results are doubtful; see the notes after them.", "structure": {"cell": {"a": 7.458, "c": 18.546}, "sites": [["Ag", "6c", 0, 0, 0.3737], ["Ni", "3a", 0, 0, 0], ["Cr", "9d", 0.5, 0, 0.5], ["Se", "6c", 0, 0, 0.2365], ["Se", "18h", 0.1456, 0.8544, 0.0853]], "relaxed_in": "r²SCAN", "starting_structure": "a calculated one, made by putting other elements into a structure from the Materials Project or the Crystallography Open Database and relaxing it with the learned potential PET-OMat", "slab": {"atoms": 56, "thickness_A": 12.2, "surface_cell": {"a": 7.53, "b": 12.96, "gamma": 90.7}}}, "values": {"surface_energy_J_per_m2": 0.68, "work_function_eV": 4.69, "tensile_surface_stress_averaged_over_directions_N_per_m": 0.5, "outer_atoms_move_out_from_slab_middle_A": {"Cr": -0.4}, "moment_within_spheres_of_topmost_atoms_μB": {"Cr": 3.06, "Ni": {"least": 0.36, "greatest": 0.69}}, "their_moment_within_spheres_in_the_crystal_μB": {"Cr": 2.86, "Ni": 0.42}}, "ground_state": {"method": "r²SCAN", "program": "dft", "energy_above_hull_meV_per_atom": 15, "magnetic_order": "ferromagnetic", "kind_of_order_is_decided_in_this_method": false}, "notes_on_the_results": {"notes": ["Relaxing forms new Ag–Se bonds of 2.67 Å in place of severed ones.", "It moves Ag atoms by up to 1.8 Å, so the values are of a face that has rearranged, and may no longer end as it was cut.", "Another cut of this face gives 0.71 J/m², as the mean of its two sides.", "Another cut of this face gives 0.73 J/m², as the mean of its two sides.", "The remaining notes are on the crystal's structure and ground state.", "The magnetic order is undecided, since the lowest states are too close to rank with confidence."]}, "run_times": {"this_property": ["The learned potential PET-OMat, first guess at the structure, which DFT may not use (14 atoms): 12 s on 4 vCPUs (AMD EPYC).", "The learned potential PET-OMat, screening and relaxations of candidate slabs, 3 runs (at most 96 atoms): from 99 s (1 face) to 5.5 min (13 faces) on 16 vCPUs, summing to 9.2 min.", "r²SCAN relaxation in a fixed cell, 7 runs (spin-polarised, cell with vacuum): from 63 s (28 atoms, 25 k-points, 5 steps) to 10 min (56 atoms, 15 k-points, 10 steps) on 16 vCPUs (AMD EPYC), summing to 29 min.", "r²SCAN single point, 12 runs (spin-polarised): from 73 s (14 atoms, 704 k-points) to 10 min (56 atoms, 40 k-points, cell with vacuum) on 16 vCPUs, summing to 46 min.", "Together these used 22 vCPU-hours.", "These runs were for 7 cuts of its faces together."]}}